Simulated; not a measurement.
{"title": "The binding of Si–F pairs in Cu", "host": {"structure": "face-centred cubic", "space_group": "Fm-3m (225)", "sites_in_the_supercell": 108, "its_shortest_side_Å": 10.7}, "method": "Plane-wave PAW DFT in VASP 6.6.1, at 0 K and with no zero-point energy, in one periodic supercell of the ideal crystal. The learned potential PET-MAD proposed starts, and r²SCAN relaxed them. PBEsol and RPBE are single points on those structures, scaled to each one's own volume, and might themselves prefer others. All three share r²SCAN's corrections for a denser k-mesh and for elastic images. Relaxations were at a fixed lattice, at 420 eV on a 2×2×2 shifted mesh. The pairs' began shaken, and any symmetry that they nearly ended with was then made exact. The guests' values are from final single points at 500 eV, on a 4×4×4 shifted mesh, with Gaussian smearing of 0.2 eV extrapolated to none. The denser mesh is 6×6×6 shifted, with r²SCAN's density held, so VASP warns of its stress and forces, which aren't used. The potential relaxed 27 placings of the pair, and r²SCAN 4 of those: the nearest few, and the potential's lowest. So a lower form, or a bound one further apart, can have been missed. Sites are compared without the correction for images, with a replaced atom going to the bulk. No run with a guest had spin.", "definitions": "A binding energy is the total energy of the two lone guests' cells, less that of the pair's cell and the perfect one, so it's positive where they attract. It's corrected for each cell's elastic energy with its periodic images, by point dipoles in an anisotropic continuum, from r²SCAN's stresses and stiffness in all three methods. Each guest is on the site that r²SCAN found lowest for it alone, of those listed as tried, and may shift in a pair. Only the lowest place of each sort is given, and another, such as a second kind of void, can lie within 0.03 eV. The host lacks only the atoms that the guests replace. No further vacancy, antisite or third guest takes part, and nothing precipitates, though any of those may lie far lower. Spins are collinear, with no spin–orbit coupling. A relaxation volume is that by which the free crystal would swell, and a moment is that in the atom's own sphere. A guest's neighbours are the host's atoms up to 0.35 Å beyond its nearest. A lone guest's offset of under 0.1 Å from its site may only be left from a shaken start.", "lab_check": "Pairs of two substitutional guests narrowly missed one of our marks against measurements. For five first-neighbour pairs of In in Cu and Ag, measured by perturbed angular correlation (tabulated by Baumvol et al., Phys. Rev. B 22, 5115), r²SCAN's mean error is 0.032 eV, or 29% of their mean binding, where the mark was 30%. But its mean error in their differences is 78% of the mean difference, where the mark was 70%. The sign is right in those five, and in five of six others of In in Ag (measured by Sternik and Królas). The sixth, In–Mn, attracts in the lab, while r²SCAN finds next to no binding. No other host, and no non-metal guest, was checked.", "known_errors": "The cell's size is probably the largest error. Going from 108 to 256 atoms moved r²SCAN's binding energy of the closest pair by 0.004 eV (2%) for Al–Al in Cu and 0.005 (10%) for Cu–Cu in Al, but by 0.08 (48%) for Ti–O in Al, whose greatest fell by 0.06 (60%). So one of under about 0.1 eV may be the cell's, even where the methods agree. Relaxing at the coarser settings can leave 0.02 eV, which is 20% of a weak binding of 0.1 eV. In five cases, denser meshes moved r²SCAN's by up to 0.024 eV (at most 14% of a case's largest), and the other two methods', with the shared correction, by up to 0.04 (at most 42%). In two, a higher cutoff with harder datasets moved them by up to 0.008 eV (5%). Those tests moved a lone guest's relaxation volume by up to 1.3 Å³ (20%). A harder search with the same potential, from another seed, found no lower pair in 6 of 6 cases. All these tests were in Al or Cu, but for one of the self-consistent mesh in Mo. Halving the smearing moves a binding energy by 0.005 eV on average (5% of a weak one), and by up to 0.025. No second code has repeated these values.", "host's_volume_per_atom_Å³": {"r²SCAN": 11.39, "PBEsol": 11.31, "RPBE": 12.41}, "lone_guests_in_r²SCAN": {"Si": {"site": "in place of Cu", "neighbours_Å": "12 Cu at 2.52", "off_its_site_Å": 0.0, "Bader_charge": 0.11, "principal_elastic_dipoles_eV": [0.8, 0.8, 0.8]}, "F": {"site": "in place of Cu", "other_sites_tried_eV_above_it": {"between the sites": 0.93}, "neighbours_Å": "1 Cu at 2.26, 2 Cu at 2.35, 1 Cu at 2.45, 2 Cu at 2.49", "off_its_site_Å": 0.36, "Bader_charge": -0.75, "relaxation_volume_Å³": 0.9, "principal_elastic_dipoles_eV": [0.8, 0.9, 1.0]}}, "pairs": [{"distance_Å": 1.8, "binding_energy_eV": {"r²SCAN": -0.105, "PBEsol": -0.037, "RPBE": 0.011}, "of_which_the_corrections_eV": {"for_images": 0.004, "to_the_densest_mesh": -0.003}, "r²SCAN": {"their_sites'_distance_Å": 2.53, "shared_neighbours": 4, "change_in_relaxation_volume_Å³": 2.4, "host's_largest_move_Å": 0.13, "Si": {"neighbours_Å": "4 Cu at 2.44, 1 Cu at 2.45, 2 Cu at 2.52, 4 Cu at 2.70", "off_its_site_Å": 0.13, "Bader_charge": 0.64}, "F": {"neighbours_Å": "4 Cu at 2.35", "off_its_site_Å": 0.86, "Bader_charge": -0.89}}}, {"distance_Å": 3.08, "binding_energy_eV": {"r²SCAN": 0.118, "PBEsol": 0.104, "RPBE": 0.099}, "of_which_the_corrections_eV": {"for_images": 0.001, "to_the_densest_mesh": -0.004}, "r²SCAN": {"their_sites'_distance_Å": 2.53, "shared_neighbours": 0, "host's_largest_move_Å": 0.11, "Si": {"neighbours_Å": "1 Cu at 2.48, 2 Cu at 2.50, 4 Cu at 2.51, 4 Cu at 2.52", "off_its_site_Å": 0.05, "Bader_charge": 0.11}, "F": {"neighbours_Å": "1 Cu at 2.13, 1 Cu at 2.28, 1 Cu at 2.35, 1 Cu at 2.38, 1 Cu at 2.44", "off_its_site_Å": 0.51, "Bader_charge": -0.75}}}, {"distance_Å": 3.97, "binding_energy_eV": {"r²SCAN": 0.115, "PBEsol": 0.096, "RPBE": 0.097}, "of_which_the_corrections_eV": {"for_images": 0.0, "to_the_densest_mesh": -0.015}, "r²SCAN": {"their_sites'_distance_Å": 3.57, "shared_neighbours": 0, "host's_largest_move_Å": 0.07, "Si": {"neighbours_Å": "4 Cu at 2.49, 4 Cu at 2.52, 4 Cu at 2.53", "off_its_site_Å": 0.04, "Bader_charge": 0.09}, "F": {"neighbours_Å": "1 Cu at 2.22, 2 Cu at 2.29, 1 Cu at 2.37, 2 Cu at 2.53", "off_its_site_Å": 0.45, "Bader_charge": -0.75}}}, {"distance_Å": 4.34, "binding_energy_eV": {"r²SCAN": -0.01, "PBEsol": -0.005, "RPBE": 0.001}, "of_which_the_corrections_eV": {"for_images": 0.0, "to_the_densest_mesh": -0.014}, "r²SCAN": {"their_sites'_distance_Å": 4.37, "shared_neighbours": 1, "host's_largest_move_Å": 0.07, "Si": {"neighbours_Å": "1 Cu at 2.49, 6 Cu at 2.51, 2 Cu at 2.52, 2 Cu at 2.53, 1 Cu at 2.54", "off_its_site_Å": 0.01, "Bader_charge": 0.12}, "F": {"neighbours_Å": "1 Cu at 2.23, 1 Cu at 2.29, 1 Cu at 2.35, 1 Cu at 2.44, 1 Cu at 2.46, 1 Cu at 2.53", "off_its_site_Å": 0.4, "Bader_charge": -0.75}}}], "greatest_binding_energy_of_these_eV": {"r²SCAN": 0.118, "PBEsol": 0.104, "RPBE": 0.099}, "the_methods'_agreement": {"the_closest_form": "repels in r²SCAN and PBEsol; is within 0.02 eV of no binding in RPBE", "each_method's_lowest_form": "attracts in r²SCAN, PBEsol and RPBE", "methods_that_prefer_another_form_than_r²SCAN's_by_over_0.02_eV": "none"}, "pairing_constant": {"about": "The number of pairs over the product of the lone guests' numbers, all three counted per host atom, in a dilute solution at equilibrium. It's summed over the listed forms that bind, each by its number of orientations, and has no vibrational or magnetic entropy, so it's good only to an order of magnitude at best. It's less sure where a lone guest rattles on its site, as F does in Cu, whose 24 orientations could as well count as one. The guests may not move fast enough to reach it.", "log10_at_100_°C": {"r²SCAN": 1.5, "PBEsol": 1.2, "RPBE": 1.3}, "log10_at_400_°C": {"r²SCAN": 0.8, "PBEsol": 0.6, "RPBE": 0.8}}, "atoms_near_r²SCAN's_lowest_pair_Å": "Si 0.00 0.00 0.00; F -0.07 2.13 -2.22; Cu 0.01 3.68 -3.68; Cu -1.83 1.80 -3.64; Cu -1.82 3.64 -1.80; Cu 1.82 1.81 -3.63; Cu 1.81 3.63 -1.81; Cu 0.00 -1.75 1.75; Cu 0.00 -1.74 -1.80; Cu 0.00 1.80 1.74; Cu 1.79 0.03 1.76; Cu 1.79 -1.76 -0.02; Cu -1.79 0.02 1.76; Cu -1.79 -1.76 -0.02; Cu 1.76 1.80 -0.03; Cu 1.77 0.03 -1.80; Cu -1.77 1.80 -0.02; Cu -1.77 0.02 -1.80; Cu 0.00 0.00 -3.64; Cu 0.00 3.64 0.00; Cu 0.00 1.82 -5.42; Cu 0.00 5.41 -1.82", "run_times": ["a reference's energy against its size, by r²SCAN in VASP (1 atoms): 138 s on 32 vCPUs (AMD EPYC).", "a reference's energy against its size, by PBEsol in VASP (1 atoms): 50 s on 32 vCPUs (AMD EPYC).", "a reference's energy against its size, by RPBE in VASP (1 atoms): 55 s on 32 vCPUs (AMD EPYC).", "a relaxation by r²SCAN at the quick settings, in VASP, 10 runs (108 to 109 atoms): 539 to 4,092 s each on 32 vCPUs (AMD EPYC, Intel Xeon).", "the strained host, for its stiffness, by r²SCAN in VASP, 6 runs (1 atoms): 391 to 592 s each on 32 vCPUs (AMD EPYC).", "tests of the perfect cell for a distortion and a moment, by r²SCAN in VASP (108 atoms): 4,659 s on 32 vCPUs (AMD EPYC).", "a single point by r²SCAN at the final settings, and on a denser mesh with its density held, in VASP, 10 runs (108 to 109 atoms): 1,331 to 17,609 s each on 32 vCPUs (AMD EPYC, Intel Xeon).", "a search with the learned potential PET-MAD, 6 runs: 33 to 113 s each on 8 vCPUs (AMD EPYC, Intel Xeon).", "a single point by PBEsol at the final settings, in VASP, 7 runs (108 atoms): 366 to 3,541 s each on 32 vCPUs (AMD EPYC, Intel Xeon).", "a single point by RPBE at the final settings, in VASP, 7 runs (108 atoms): 449 to 5,875 s each on 32 vCPUs (AMD EPYC, Intel Xeon)."]}